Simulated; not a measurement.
{"formula": "Cr3RuIr4", "space_group": "Pmma", "property": "orbital make-up of the electronic states", "method": {"name": "r²SCAN, with Löwdin's projections of the states", "program": "our DFT code", "known_error": "In our tests on 61 crystals, our DFT code and VASP agreed within 0.05 eV on a centre and 1 point on a share nine times in ten, but another choice of orbitals often changes a share by 10 to 60% of itself, and typically moves a centre by 0.1 eV, or by 0.3 for an early metal's d and 0.7 for a metal's p."}, "notes": ["Our DFT code projects the states on free atoms' orbitals, made orthogonal by Löwdin's method, and our own script averages over energy, so counts and shares are approximate.", "A shell's centre is the mean energy of the middle 80% of its filled states, over all its element's atoms, and its marks are the means around their 10% and 90% points. Its count includes its share of the bonds, so a formally empty shell has one too.", "Energies are from the Fermi level, and states are counted down to −12 eV, or −17 for Cr 3d. A shell may have gaps between its marks, so its centre is a mean and needn't be a level. Weight in a distant band can pull a mark far out, and the centre too.", "Densities of states are of both spins, and are converged to about 5%, except beside narrow peaks and in dips. Those at the Fermi level are averaged over about 0.1 eV, so beside a steep edge they take in its tail.", "The rest of the states lies in shells that aren't named, such as most elements' outer s, or in no orbital, as between the atoms. Most metals' empty p shells aren't projected on, so their neighbours' counts and shares take in part of that weight.", "These states are calculated without spin–orbit coupling, which would split Ir 5d.", "The remaining notes are on the crystal's structure and ground state.", "The magnetic orders were compared without spin–orbit coupling, which is strong on Ru, and can change which is lowest.", "r²SCAN can give a metal moments that are too large, or that the real one lacks, and can choose the wrong order.", "r²SCAN's large moments on Cr made several metals' volumes over 5% too large in our tests."], "values": {"filled_shells": {"Cr 3d": {"electrons_per_atom": 5.0, "centre_eV": -2.15, "lower_mark_eV": -5.1, "upper_mark_eV": -0.5}, "Ru 4d": {"electrons_per_atom": 7.2, "centre_eV": -3.25, "lower_mark_eV": -5.9, "upper_mark_eV": -0.9}, "Ir 5d": {"electrons_per_atom": 7.9, "centre_eV": -3.48, "lower_mark_eV": -5.8, "upper_mark_eV": -0.9}}, "states_at_the_fermi_level_per_eV_per_atom": 0.69, "mean_states_per_eV_per_atom_in_ranges_from_the_fermi_level": {"−1.5 to 0 eV": 1.19, "−0.3 to 0 eV": 0.85, "0 to 0.3 eV": 0.59, "0 to 1.5 eV": 0.73}, "shares_at_the_fermi_level_percent": {"Cr 3d": 38, "Ir 5d": 37, "Ru 4d": 9, "the rest": 16}, "states_at_the_fermi_level_per_eV_per_atom_of_its_element": {"Cr 3d": 0.69, "Ru 4d": 0.5, "Ir 5d": 0.5}}, "structure": {"cell": {"a": 8.69, "b": 5.407, "c": 4.644}, "sites": [["Cr", "2a", 0, 0, 0], ["Cr", "2e", 0.25, 0, 0.3403], ["Cr", "2f", 0.25, 0.5, 0.3324], ["Ru", "2b", 0, 0.5, 0], ["Ir", "4h", 0, 0.2503, 0.5], ["Ir", "4k", 0.25, 0.2484, 0.8394]], "relaxed_in": "r²SCAN", "starting_structure": "a calculated one from the Alexandria database"}, "ground_state": {"method": "r²SCAN", "program": "our DFT code", "energy_above_hull_meV_per_atom": 0, "magnetic_order": "antiferromagnetic"}, "notes_on_the_results": {"notes": ["Within 1.5 eV of the Fermi level the density of states, per eV and atom and averaged over about 0.1 eV, is highest (1.37) at −1.35 eV. Within 1.5 eV of the Fermi level it is lowest (0.48) at +0.45 eV."]}, "run_times": {"this_property": ["Our DFT code, r²SCAN single point with density of states (32 atoms, 112 k-points, 672-point k-mesh for the density of states, spin-polarised): 8.7 min on 16 vCPUs (AMD EPYC)."]}}